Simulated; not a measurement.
{"formula": "La3BC2Br2", "space_group": "Pnma", "property": "electric field gradients and quadrupole couplings", "method": {"name": "r²SCAN", "program": "dft", "known_error": "In our tests on 74 crystals, 83 quadrupole couplings of various elements lay typically 10% from the measured ones, and within 25% four times in five, though small ones can be far off."}, "notes": ["The gradients are for atoms at rest. Vzz is the tensor's principal value of largest size. A coupling is the size of eQVzz/h, for the isotope's tabulated quadrupole moment Q (Stone, IAEA, INDC(NDS)-0833, 2021). A site's number counts its element's sites in the structure's order."], "caution": "Some of these results are doubtful; see the notes after them.", "structure": {"cell": {"a": 15.442, "b": 4.002, "c": 11.548}, "sites": [["La", "4c", 0.1371, 0.25, 0.1228], ["La", "4c", 0.3308, 0.25, 0.3005], ["La", "4c", 0.3394, 0.25, 0.9468], ["B", "4c", 0.2464, 0.25, 0.6245], ["C", "4c", 0.2685, 0.25, 0.4996], ["C", "4c", 0.2754, 0.25, 0.7473], ["Br", "4c", 0.0116, 0.25, 0.3653], ["Br", "4c", 0.0278, 0.25, 0.8848]], "relaxed_in": "r²SCAN", "starting_structure": "a measured one from the Crystallography Open Database"}, "values": {"sites": {"La1": {"Vzz_1e21_V_per_m2": 4.06, "asymmetry": 0.85, "isotope": "139La", "quadrupole_coupling_size_MHz": 20.2, "highest_NQR_line_MHz": 3.99}, "La2": {"Vzz_1e21_V_per_m2": 1.44, "asymmetry": 0.59, "isotope": "139La", "quadrupole_coupling_size_MHz": 7.19, "highest_NQR_line_MHz": 1.48}, "La3": {"Vzz_1e21_V_per_m2": -0.22, "asymmetry": 0.63, "isotope": "139La", "quadrupole_coupling_size_MHz": 1.1, "highest_NQR_line_MHz": 0.226}, "B": {"Vzz_1e21_V_per_m2": -2.43, "asymmetry": 0.09, "isotope": "11B", "quadrupole_coupling_size_MHz": 2.38, "highest_NQR_line_MHz": 1.19}, "C1": {"Vzz_1e21_V_per_m2": -2.42, "asymmetry": 0.3}, "C2": {"Vzz_1e21_V_per_m2": -2.17, "asymmetry": 0.35}, "Br1": {"Vzz_1e21_V_per_m2": 10.1, "asymmetry": 0.39, "Vzz_axis": "at 46° to its shortest bond (to La)", "isotope": "79Br", "quadrupole_coupling_size_MHz": 75.7, "highest_NQR_line_MHz": 38.8}, "Br2": {"Vzz_1e21_V_per_m2": 9.06, "asymmetry": 1.0, "isotope": "79Br", "quadrupole_coupling_size_MHz": 67.6, "highest_NQR_line_MHz": 39.0}}}, "ground_state": {"method": "r²SCAN", "program": "dft", "energy_above_hull_meV_per_atom": 0, "magnetic_order": "none"}, "notes_on_the_results": {"notes": ["By Löwdin's projections, Br1's p orbital along the axis of Vzz holds 1.75 electrons, and the two across it 1.83 each on average; Br2's p orbital along the axis of Vzz holds 1.73 electrons, and the two across it 1.81 each on average. These counts move charge from anions to cations, so they compare only between sites with like neighbours, and to about 0.03 electron. In our tests an imbalance of under 0.2 electron followed the gradient poorly.", "At La1, La2, La3, B, C1 and C2, a coarser mesh of k-points may change the gradient by up to a quarter, or by 0.04 × 10²¹ V/m² where it is small.", "Where the asymmetry is near 1, Vzz's sign and axis say little."]}, "run_times": {"this_property": ["r²SCAN single point with electric field gradients, 2 runs (32 atoms): 22 s (84 k-points) and 25 s (168 k-points) on 16 vCPUs (AMD EPYC).", "r²SCAN single point (32 atoms, 144 k-points): 46 s on 16 vCPUs (AMD EPYC).", "Together these used 25 vCPU-minutes."]}}